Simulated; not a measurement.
{"place": "3.2 Å from the electrode's outer plane at interface 1, in the amorphous HfO₂", "stack": "amorphous HfO₂ between TiN(001) electrodes", "series": ["Al in place of the oxide's cation, in a stack of amorphous HfO₂ between TiN(001) electrodes, by its depth", "Impurities in place of the oxide's cation at interface 1, in a stack of amorphous HfO₂ between TiN(001) electrodes, by the element", "Al in place of the oxide's cation at the interface, for amorphous HfO₂ between electrodes, by the electrode"], "model": "The clean cell has 289 atoms and an area of 116 Å², with sides of 10.8 and 10.8 Å. It repeats the electrode and the oxide with no vacuum, so it's a shorted capacitor with two interfaces, whose outer planes of metal are 18.8 Å apart. The electrode is 5 atomic planes of rock-salt TiN(001). It has r²SCAN's lattice. The oxide has its exact formula, with no further oxygen for the electrode. So thin a glass lies partly in layers along the electrodes. The learned potential PET-MAD melted the oxide and cooled it over 19 ps to its bulk's density, with springs that kept the electrode whole and the layers from mixing. r²SCAN took the lowest of 3 such stacks, tried 14 local disturbances on it (none of the last round lowered it by over 0.06 eV), and relaxed its atoms and period. It is one model, and a real interface has many structures. A barrier comes from a straight line through the oxide's inner potentials, extended towards the metal, though in a glass they can bend. ", "method": "Plane-wave PAW DFT, with waves that fade out about a cutoff of 510 eV and end at 561, a shifted 2×2×1 k-mesh and 0.2 eV of Gaussian smearing, extrapolated to none. The meta-GGA r²SCAN relaxed all the atoms. The screened hybrid HSE06, the meta-GGA LAK and the GGA PBEsol are single points on its structures. Each functional's last run had a search for lower electronic states, and a free spin unless a note says otherwise. A hybrid gives the oxide the widest gap of these, and is the least suited to the metal. The learned potential PET-MAD relaxed 29 starts at this site. r²SCAN relaxed 3 of the resulting forms. Before r²SCAN's lowest form was chosen, another learned potential relaxed 64 distortions of the best so far, and r²SCAN relaxed 3 of the new forms that it gave. The lattice is the clean stack's. Every formation energy includes r²SCAN's step to a 4×4×1 mesh, which is −0.05 eV. The oxide's band edges are its bulk's in the same functional, lined up by the potential at its inner atoms. A glass's lie in the tails of its bands. The cell is neutral, so any charge on the defect comes from the electrodes, whose Fermi level sets it. Every value is for this cell's 8.6 × 10¹³ defects per cm², with no correction to a lone defect. Inside the oxide that density favours smaller charges, lowers a positive defect's levels and raises a negative one's. No value has vibrations or temperature.", "known_errors": "Against 10 measured barriers for electrons, in stacks with stoichiometric interfaces, HSE06 was 1.34 eV off on average (42% of their size), mostly too low. That failed our check, as it did no better between like cases than predicting no change. Against 8 measured barriers for electrons, in stacks with oxidised interfaces, HSE06 was 0.80 eV off on average (25% of their size), mostly too low. That failed our check, as it did no better between like cases than predicting no change. A defect's shift of the barrier had the measured sign in 9 of 9 cases in HSE06, as a median over sites, though 7 of those medians were under 0.1 eV. No formation energy or size of a shift was checked. Where this model's barriers differ from a real gate's, a defect inside the oxide can take another charge there, and its energy differs by about its charge times that. In r²SCAN, doubling the cell's area (at one k-point) lowered the formation energies of charged defects inside the oxide by 0.07 to 0.21 eV in HfO₂ (four cases, averaging 3.5% of their mean size) and by 0.4 to 0.5 eV in SiO₂ (three, 23%). It moved two in amorphous Al₂O₃ by −0.1 and +0.7 eV, the second of which had rebuilt the small cell's glass, and two at an interface by up to 0.06 eV. A harder search, from other random starts, agreed within 0.02 eV in 22 of 23 sampled cases, and lowered one O vacancy in a glass by 1.4 eV (23%). Both used only PET-MAD. Further starts from another learned potential lowered 5 of 50 cases by over 0.1 eV, by a median of 0.4 eV (19%) and up to 4.8, and the method says whether this case had those. No search annealed, so a lower form can still be missed, above all in a glass.", "conventions": "A formation energy exchanges atoms with fcc Al and hcp Hf. A solid element has its r²SCAN structure and no spin, and a hybrid's energy for a metal is a doubtful zero. Edges and peaks count from the Fermi level, and the near atoms' places from the defect, with z rising through the oxide from interface 1 to 2. The barrier runs from the Fermi level to the oxide's conduction edge. The bands' shift fades towards a far electrode because the two are shorted. The barrier's shift follows that of the bands back to the nearer interface, and a positive one raises the electrode's effective work function. A peak is one in the density of Kohn–Sham states on the oxide's atoms near the defect, between −5 and +2.8 eV, and isn't a charge transition level. An orbital of both spins that lay wholly on those atoms would count as two states.", "the_site_in_the_clean_stack_in_r²SCAN": [{"atom": "Hf229", "bonds_angstrom": ["O 1.97", "O 2.10", "O 2.10", "N 2.17", "O 2.17", "O 2.19"], "bader_charge": 2.61}], "electron_barrier_of_the_clean_interface_eV": {"HSE06": 1.32, "LAK": 1.04, "r²SCAN": 1.04, "PBEsol": 0.93}, "agreement_of_the_functionals": {"formation_energy": "the same sign in all, with a spread of 0.71 eV, or 69% of its mean size", "shift_of_the_barrier": "the same sign in all, with a spread of 0.04 eV, or 18% of its mean size"}, "relaxed_structure": {"r²SCAN": {"bonds_angstrom": {"Al290": {"O144": 1.76, "O182": 1.77, "O289": 1.79, "O153": 1.83}}, "new_bonds_between_host_atoms_angstrom": {"O150–Hf221": 2.48, "O153–Hf224": 2.11, "O182–Hf189": 2.43, "O200–Hf221": 2.23, "O223–Hf224": 1.88}, "broken_bonds_angstrom": {"O148–Hf224": 3.22, "O153–Hf281": 3.36, "O182–Hf224": 3.13, "O200–Hf205": 2.88, "O200–Hf234": 3.23, "O201–Hf224": 3.29, "Hf221–O253": 3.66}, "largest_move_of_a_host_atom_angstrom": {"within 5 Å": 1.29, "beyond": 0.4}, "near_atoms_angstrom": {"Al290": [0.0, 0.0, 0.0], "O144": [-1.06, 1.07, -0.92], "O182": [-0.89, -0.91, 1.24], "O289": [1.21, -0.84, -1.02], "O153": [0.91, 1.05, 1.2], "O255": [1.59, -1.94, 1.26], "Hf224": [-0.46, 1.89, 2.56], "Hf281": [3.23, -0.18, -0.89], "O278": [-0.47, -3.15, -1.13], "O150": [2.81, 1.78, -0.78], "Hf161": [1.36, -3.14, -0.38], "N121": [-0.85, -1.1, -3.17], "Hf189": [0.62, -1.57, 3.03], "Ti124": [1.14, -0.71, -3.2], "Hf266": [-1.54, 3.04, -0.73], "Ti125": [-1.24, 0.95, -3.12], "O186": [-2.92, -1.73, -1.06]}}}, "other_minima_without_the_electronic_search": {"r²SCAN": [{"eV_higher": 0.11, "bonded_to": "four O"}, {"bonded_to": "five O and one N"}, {"eV_higher": 0.38, "bonded_to": "five O and one N"}]}, "electrons": {"HSE06": {"oxide_edges_nearest_the_defect_in_the_clean_stack_eV": {"valence": -4.26, "conduction": 1.29}, "those_edges_as_the_layer_of_defects_shifts_them_eV": {"valence": -4.08, "conduction": 1.47}, "peaks_that_it_adds_in_that_gap": "none found", "bader_electrons_gained_by_the_electrode": -0.49, "bader_charges": {"Al290": 2.57, "O144": -1.51, "O182": -1.51, "O289": -1.54, "O153": -1.51}, "their_changes_from_the_clean_stack": {"O144": -0.14, "O182": -0.1, "O289": -0.14, "O153": -0.2}, "spin_on_the_near_atoms_muB": 0.0, "shift_of_the_oxide's_bands_eV_by_distance_from_that_interface": {"5 Å": 0.18, "7 Å": 0.17, "10 Å": 0.12, "12 Å": 0.07, "14 Å": 0.05}}, "LAK": {"oxide_edges_nearest_the_defect_in_the_clean_stack_eV": {"valence": -3.57, "conduction": 1.01}, "those_edges_as_the_layer_of_defects_shifts_them_eV": {"valence": -3.39, "conduction": 1.19}, "peaks_that_it_adds_in_that_gap": "none found", "bader_electrons_gained_by_the_electrode": -0.5, "bader_charges": {"Al290": 2.59, "O144": -1.51, "O182": -1.51, "O289": -1.54, "O153": -1.52}, "their_changes_from_the_clean_stack": {"O144": -0.14, "O182": -0.11, "O289": -0.14, "O153": -0.21}, "spin_on_the_near_atoms_muB": 0.0, "shift_of_the_oxide's_bands_eV_by_distance_from_that_interface": {"5 Å": 0.18, "7 Å": 0.16, "10 Å": 0.12, "12 Å": 0.07, "14 Å": 0.06}}, "r²SCAN": {"oxide_edges_nearest_the_defect_in_the_clean_stack_eV": {"valence": -3.42, "conduction": 1.02}, "those_edges_as_the_layer_of_defects_shifts_them_eV": {"valence": -3.25, "conduction": 1.19}, "peaks_that_it_adds_in_that_gap": "none found", "bader_electrons_gained_by_the_electrode": -0.48, "bader_charges": {"Al290": 2.58, "O144": -1.5, "O182": -1.5, "O289": -1.52, "O153": -1.5}, "their_changes_from_the_clean_stack": {"O144": -0.15, "O182": -0.11, "O289": -0.15, "O153": -0.21}, "spin_on_the_near_atoms_muB": 0.0, "shift_of_the_oxide's_bands_eV_by_distance_from_that_interface": {"5 Å": 0.17, "7 Å": 0.15, "10 Å": 0.11, "12 Å": 0.07, "14 Å": 0.05}}, "PBEsol": {"oxide_edges_nearest_the_defect_in_the_clean_stack_eV": {"valence": -2.99, "conduction": 0.9}, "those_edges_as_the_layer_of_defects_shifts_them_eV": {"valence": -2.83, "conduction": 1.06}, "peaks_that_it_adds_in_that_gap": "none found", "bader_electrons_gained_by_the_electrode": -0.45, "bader_charges": {"Al290": 2.52, "O144": -1.44, "O182": -1.45, "O289": -1.47, "O153": -1.45}, "their_changes_from_the_clean_stack": {"O144": -0.16, "O182": -0.12, "O289": -0.15}, "spin_on_the_near_atoms_muB": 0.0, "shift_of_the_oxide's_bands_eV_by_distance_from_that_interface": {"5 Å": 0.15, "7 Å": 0.13, "10 Å": 0.1, "12 Å": 0.06, "14 Å": 0.05}}}, "run_times": ["search of the defect's forms with the learned potential PET-MAD (289 atoms): 348 s on 16 vCPUs (Intel Xeon).", "relaxation with r²SCAN, 8 runs (289 atoms): 139 to 1,445 s each on 16 vCPUs (AMD EPYC, AMD EPYC 9755, Intel Xeon 6975P-C).", "single point with r²SCAN, 3 runs (289 atoms): 343 to 1,055 s each on 32 vCPUs (AMD EPYC, AMD EPYC 9755).", "relaxations with a learned potential, and not DFT (289 atoms): 10 s on one shared H100.", "single point with r²SCAN (289 atoms): 53 s on one H100.", "single point with HSE06 (289 atoms): 304 s on one H200.", "run in the DFT code that needed a larger machine (289 atoms): 1,464 s on 60 vCPUs (AMD EPYC).", "single point with HSE06 (289 atoms): 507 s on one H100.", "single point with LAK, 2 runs (289 atoms): 721 to 2,278 s each on 32 vCPUs (AMD EPYC, AMD EPYC 9755).", "single point with PBEsol, 2 runs (289 atoms): 436 to 1,201 s each on 32 vCPUs (AMD EPYC, Intel Xeon)."]}